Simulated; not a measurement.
{"formula": "LiIn(CN2)2", "space_group": "Pbcn", "property": "phonon spectrum", "method": {"name": "harmonic phonons by finite displacements in r²SCAN", "program": "The DFT code for the forces and phonopy 4.13 for the interpolation, with our own scripts for the force constants and sums", "known_error": "In our tests of r²SCAN on insulators without moments, the highest optical frequency at Γ, without any longitudinal shift, was typically 1.3% from the measured one (91 crystals) and the entropy at 298 K 1.2% (62), with nine in ten within about 6 and 4%, but one soft polar mode was 30% too low."}, "notes": ["The force constants are from frozen waves at 8 distinct wavevectors, on a superlattice that is at least 11 Å across.", "The LO–TO splitting is from Born charges and ε∞ found by perturbation theory with r²SCAN.", "The sums over the modes are given whether or not the crystal survives to each temperature, and leave out anharmonicity and thermal expansion.", "An instability between the calculated wavevectors could be missed, as could a weak one to a uniform strain.", "The Debye temperature is that of a Debye spectrum with the same mean frequency, and can lie far from the usual one, which rests on the sound waves.", "The dispersion's lines are in the reciprocal axes of the conventional cell, and run from Γ up to the wave that doubles the primitive cell. A point with * is interpolated, which is least sure for the lowest branches, and can make a real mode imaginary. At ζ = 0 the longitudinal modes have their shift for that direction. Only the lowest and the highest modes are listed, and … stands for the rest.", "Wavevectors q are in the reciprocal axes of the conventional cell.", "The remaining notes are on the crystal's structure and ground state.", "The gap in r²SCAN is typically 20 to 30% too narrow, by our tests."], "values": {"has_imaginary_modes": false, "highest_frequency_cm-1": 2259, "optical_frequencies_at_gamma_cm-1": [40, 41, 87, 101, 110, 118, 123, 130, 131, 141, 147, 153, 156, 162, 165, 167, 172, 172, 173, 175, 182, 186, 191, 206, 210, 211, 215, 218, 229, 233, 233, 244, 247, 252, 259, 263, 263, 268, 273, 282, 295, 301, 303, 309, 309, 316, 334, 336, 341, 346, 353, 357, 363, 365, 366, 377, 389, 396, 411, 421, 425, 656, 657, 657, 657, 670, 671, 671, 672, 675, 676, 688, 689, 689, 692, 695, 697, 1324, 1325, 1329, 1330, 1330, 1334, 1336, 1344, 2034, 2034, 2045, 2070, 2071, 2073, 2109, 2259], "frequencies_at_zone_boundary_cm-1": {"q = (1/2, 0, 0)": [27, 27, 28, 28, 107, 107, 114, 114, 124, 124, 134, 134, 143, 143, 158, 158, 160, 160, 167, 167, 171, 171, 171, 171, 182, 182, 212, 212, 221, 221, 229, 229, 232, 232, 242, 242, 262, 262, 274, 274, 282, 282, 282, 282, 303, 303, 308, 308, 328, 328, 340, 340, 341, 341, 364, 364, 368, 368, 396, 396, 423, 423, 440, 440, 656, 656, 657, 657, 671, 671, 671, 671, 675, 675, 689, 689, 690, 690, 696, 696, 1326, 1326, 1330, 1330, 1333, 1333, 1338, 1338, 2051, 2051, 2054, 2054, 2064, 2064, 2259, 2259], "q = (0, 1/2, 0)": [49, 49, 62, 62, 89, 89, 114, 114, 122, 122, 124, 124, 146, 146, 151, 151, 156, 156, 169, 169, 172, 172, 188, 188, 211, 211, 213, 213, 228, 228, 234, 234, 236, 236, 248, 248, 248, 248, 261, 261, 295, 295, 297, 297, 307, 307, 312, 312, 323, 323, 339, 339, 341, 341, 354, 354, 357, 357, 385, 385, 413, 413, 420, 420, 662, 662, 663, 663, 669, 669, 674, 674, 680, 680, 682, 682, 694, 694, 695, 695, 1326, 1326, 1327, 1327, 1332, 1332, 1341, 1341, 2041, 2041, 2051, 2051, 2074, 2074, 2185, 2185], "q = (1/2, 1/2, 0)": [61, 61, 77, 77, 112, 112, 112, 112, 126, 126, 130, 130, 146, 146, 146, 146, 158, 158, 165, 165, 170, 170, 184, 184, 207, 207, 212, 212, 224, 224, 232, 232, 240, 240, 240, 240, 254, 254, 272, 272, 280, 280, 297, 297, 309, 309, 321, 321, 322, 322, 334, 334, 343, 343, 360, 360, 370, 370, 374, 374, 417, 417, 419, 419, 662, 662, 662, 662, 670, 670, 671, 671, 681, 681, 681, 681, 693, 693, 694, 694, 1325, 1325, 1331, 1331, 1333, 1333, 1337, 1337, 2041, 2041, 2050, 2050, 2133, 2133, 2168, 2168], "q = (0, 0, 1/2)": [61, 61, 73, 73, 83, 83, 112, 112, 130, 130, 134, 134, 136, 136, 138, 138, 151, 151, 156, 156, 181, 181, 183, 183, 204, 204, 204, 204, 218, 218, 224, 224, 235, 235, 252, 252, 260, 260, 264, 264, 267, 267, 279, 279, 291, 291, 310, 310, 339, 339, 342, 342, 357, 357, 368, 368, 371, 371, 387, 387, 404, 404, 423, 423, 658, 658, 659, 659, 667, 667, 667, 667, 687, 687, 691, 691, 693, 693, 693, 693, 1326, 1326, 1326, 1326, 1334, 1334, 1340, 1340, 2041, 2041, 2068, 2068, 2069, 2069, 2163, 2163], "q = (0, 1/2, 1/2)": [69, 69, 69, 69, 94, 94, 94, 94, 141, 141, 141, 141, 150, 150, 150, 150, 164, 164, 164, 164, 177, 177, 177, 177, 208, 208, 208, 208, 218, 218, 218, 218, 237, 237, 237, 237, 257, 257, 257, 257, 284, 284, 284, 284, 321, 321, 321, 321, 333, 333, 333, 333, 352, 352, 352, 352, 372, 372, 372, 372, 412, 412, 412, 412, 664, 664, 664, 664, 665, 665, 665, 665, 689, 689, 689, 689, 691, 691, 691, 691, 1326, 1326, 1326, 1326, 1337, 1337, 1337, 1337, 2050, 2050, 2050, 2050, 2120, 2120, 2120, 2120], "q = (1/2, 0, 1/2)": [76, 76, 76, 76, 109, 109, 109, 109, 123, 123, 123, 123, 143, 143, 143, 143, 155, 155, 155, 155, 173, 173, 173, 173, 215, 215, 215, 215, 220, 220, 220, 220, 237, 237, 237, 237, 252, 252, 252, 252, 299, 299, 299, 299, 312, 312, 312, 312, 329, 329, 329, 329, 348, 348, 348, 348, 386, 386, 386, 386, 412, 412, 412, 412, 659, 659, 659, 659, 667, 667, 667, 667, 689, 689, 689, 689, 692, 692, 692, 692, 1328, 1328, 1328, 1328, 1335, 1335, 1335, 1335, 2055, 2055, 2055, 2055, 2132, 2132, 2132, 2132], "q = (1/2, 1/2, 1/2)": [77, 77, 77, 77, 105, 105, 105, 105, 141, 141, 141, 141, 148, 148, 148, 148, 163, 163, 163, 163, 182, 182, 182, 182, 199, 199, 199, 199, 220, 220, 220, 220, 236, 236, 236, 236, 270, 270, 270, 270, 288, 288, 288, 288, 315, 315, 315, 315, 328, 328, 328, 328, 359, 359, 359, 359, 373, 373, 373, 373, 406, 406, 406, 406, 664, 664, 664, 664, 665, 665, 665, 665, 690, 690, 690, 690, 690, 690, 690, 690, 1328, 1328, 1328, 1328, 1335, 1335, 1335, 1335, 2081, 2081, 2081, 2081, 2102, 2102, 2102, 2102]}, "dispersion_cm-1": {"(ζ, 0, 0)": {"ζ = 0": [0, 0, 0, 40, 41, 87, 101, 110, 118, 123, 131, 141, 141, 147, 153, 156, 162, "…", 2070, 2071, 2073, 2258, 2259], "ζ = 1/4*": [14, 15, 36, 37, 77, 95, 109, 112, 119, 121, 129, 134, 152, 152, 154, "…", 2064, 2066, 2072, 2258, 2259], "ζ = 1/2": [27, 27, 28, 28, 107, 107, 114, 114, 124, 124, 134, 134, 143, 143, 158, 158, 159, 159, 167, 167, 171, 171, 171, 171, 182, 182, 212, 212, 221, 221, "…", 1338, 1338, 2051, 2051, 2054, 2054, 2064, 2064, 2259, 2259]}, "(0, ζ, 0)": {"ζ = 0": [0, 0, 0, 40, 41, 87, 101, 110, 118, 123, 130, 131, 141, 147, 153, 156, 162, "…", 2070, 2073, 2086, 2109, 2259], "ζ = 1/4*": [24, 34, 53, 57, 69, 78, 109, 110, 123, 125, 127, 130, 145, 145, 148, 151, "…", 2050, 2066, 2099, 2126, 2238], "ζ = 1/2": [49, 49, 62, 62, 89, 89, 114, 114, 122, 122, 124, 124, 146, 146, 151, 151, 156, 156, 169, 169, 172, 172, 188, 188, 211, 211, 213, 213, 228, 228, "…", 1341, 1341, 2041, 2041, 2051, 2051, 2074, 2074, 2185, 2185]}, "(0, 0, ζ)": {"ζ = 0": [0, 0, 0, 40, 41, 89, 101, 110, 118, 123, 130, 131, 141, 147, 153, 160, 162, "…", 2070, 2071, 2073, 2109, 2259], "ζ = 1/4*": [26, 40, 57, 69, 76, 93, 95, 113, 113, 122, 124, 130, 143, 148, 148, "…", 2070, 2070, 2096, 2101, 2230], "ζ = 1/2": [61, 61, 73, 73, 83, 83, 112, 112, 130, 130, 134, 134, 136, 136, 138, 138, 151, 151, 156, 156, 181, 181, 183, 183, 204, 204, 204, 204, 218, 218, "…", 1340, 1340, 2041, 2041, 2068, 2068, 2069, 2069, 2163, 2163]}}, "density_of_states": {"bin_width_cm-1": 200, "percent_of_modes": [26, 37, 4, 17, 0, 0, 8, 0, 0, 0, 8, 1]}, "mean_frequency_cm-1": 556, "mean_frequency_by_element_cm-1": {"Li": 245, "In": 154, "C": 864, "N": 580}, "debye_temperature_of_the_mean_frequency_K": 1066, "widest_gap_cm-1": 690, "branch_groups": [{"branches": 60, "range_cm-1": [0, 397], "kinetic_energy_percent": {"N": 48, "In": 20, "Li": 20, "C": 12}}, {"branches": 4, "range_cm-1": [403, 455], "kinetic_energy_percent": {"N": 61, "C": 28}}, {"branches": 16, "range_cm-1": [656, 698], "kinetic_energy_percent": {"C": 60, "N": 39}}, {"branches": 8, "range_cm-1": [1324, 1344], "kinetic_energy_percent": {"N": 100}}, {"branches": 8, "range_cm-1": [2034, 2259], "kinetic_energy_percent": {"C": 71, "N": 29}}], "zero_point_energy_meV_per_atom": 103.4, "vibrational_free_energy_meV_per_atom": {"50 K": 103, "100 K": 102, "200 K": 93, "298 K": 78, "600 K": -1, "1000 K": -156}, "vibrational_entropy_J_per_K_mol_atoms": {"50 K": 1.2, "100 K": 4.6, "200 K": 12.0, "298 K": 18.1, "600 K": 31.3, "1000 K": 42.4}, "isochoric_heat_capacity_J_per_K_mol_atoms": {"50 K": 2.7, "100 K": 7.6, "200 K": 13.7, "298 K": 16.7, "600 K": 20.8, "1000 K": 22.9}, "isochoric_specific_heat_at_298_K_J_per_g_K": 0.662, "mean_on_site_force_constant_N_per_m": {"Li": 27, "In": 224, "C": 886, "N": 509}, "rms_displacement_along_one_axis_at_298_K_Å": {"Li": 0.161, "In": 0.086, "C": 0.096, "N": 0.113}, "rms_displacement_along_one_axis_at_0_K_Å": {"Li": 0.104, "In": 0.037, "C": 0.059, "N": 0.065}, "rms_displacement_by_axis_at_298_K_Å": {"Li": {"a": 0.156, "b": 0.152, "c": 0.173}, "In": {"a": 0.076, "b": 0.095, "c": 0.087}, "C": {"a": 0.087, "b": 0.101, "c": 0.099}, "N": {"a": 0.09, "b": 0.124, "c": 0.123}}}, "structure": {"cell": {"a": 9.567, "b": 6.756, "c": 5.866}, "sites": [["Li", "4c", 0, 0.1135, 0.25], ["In", "4c", 0, 0.6326, 0.25], ["C", "8d", 0.2505, 0.122, 0.5833], ["N", "8d", 0.1241, 0.1286, 0.5905], ["N", "8d", 0.1204, 0.3879, 0.075]], "relaxed_in": "r²SCAN", "starting_structure": "a calculated one from the Materials Project"}, "ground_state": {"method": "r²SCAN", "program": "dft", "energy_above_hull_meV_per_atom": 0, "magnetic_order": "none"}, "notes_on_the_results": {"notes": ["The optical frequencies at Γ are without the shift of the longitudinal modes, which takes none above the highest.", "The zone's boundary is listed only where a wave doubles the cell. The softest mode there has 60% of its kinetic energy on In and 30% on N, and moves the atoms mostly along b."]}, "run_times": {"this_property": ["r²SCAN single point (32 atoms, 64 k-points): 27 s on 4 vCPUs (AMD EPYC).", "r²SCAN single point, 111 runs: from 10 s (32 atoms, 64 k-points) to 42 s (64 atoms, 32 k-points) on 16 vCPUs (AMD EPYC), summing to 44 min.", "r²SCAN DFPT permittivity and Born charges with their ground state (32 atoms, 24 k-points, further k-points of its own for the field's response): 23 s on 16 vCPUs (AMD EPYC).", "phonopy, phonon spectrum and thermal properties from given force constants (32 atoms): 8 s on 4 vCPUs (AMD EPYC).", "phonopy, phonon density of states from given force constants (32 atoms): 3 s on 4 vCPUs (AMD EPYC).", "phonopy, phonon dispersion from given force constants (32 atoms): 2 s on 4 vCPUs (AMD EPYC).", "Together these used 12 vCPU-hours."]}}